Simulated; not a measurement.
{"formula": "K3IrCl6", "space_group": "P2_1/c", "property": "orbital make-up of the electronic states", "method": {"name": "r²SCAN+rVV10, with Löwdin's projections of the states", "program": "our DFT code", "known_error": "In our tests on 61 crystals, our DFT code and VASP agreed within 0.05 eV on a centre and 1 point on a share nine times in ten, but another choice of orbitals often changes a share by 10 to 60% of itself, and typically moves a centre by 0.1 eV, or by 0.3 for an early metal's d and 0.7 for a metal's p."}, "notes": ["Our DFT code projects the states on free atoms' orbitals, made orthogonal by Löwdin's method, and our own script averages over energy, so counts and shares are approximate.", "A shell's centre is the mean energy of the middle 80% of its filled states, over all its element's atoms, and its marks are the means around their 10% and 90% points. Its count includes its share of the bonds, so a formally empty shell has one too.", "Energies are from the valence-band top, and states are counted down to −12 eV, or −17 for K 3p and Cl 3p. A shell may have gaps between its marks, so its centre is a mean and needn't be a level. Weight in a distant band can pull a mark far out, and the centre too.", "The shares of the highest filled and the lowest empty state are means over any states that are degenerate with them. Those within 0.3 eV can differ, since a flatter band nearby can outweigh that state.", "The rest of the states lies in shells that aren't named, such as most elements' outer s, or in no orbital, as between the atoms. Most metals' empty p shells aren't projected on, so their neighbours' counts and shares take in part of that weight.", "These states are calculated without spin–orbit coupling, which would split Ir 5d.", "The remaining notes are on the crystal's structure and ground state.", "In our tests on compounds of Rh, Ir, Pd, Pt or Au with oxygen or a halogen, the gap in r²SCAN+rVV10 was typically 30 to 50% narrower than HSE06's, which may itself be too wide.", "With spin–orbit coupling a gap in r²SCAN+rVV10 is usually too narrow, so it needn't be nearer the real one than the gap without."], "caution": "The crystal's structure or ground state is in some doubt; see the notes after the results.", "structure": {"cell": {"a": 12.433, "b": 7.405, "c": 11.755, "beta": 108.13}, "sites": [["K", "4e", 0.098, 0.0454, 0.3581], ["K", "4e", 0.3166, 0.5693, 0.2648], ["K", "4e", 0.3176, 0.0673, 0.1145], ["Ir", "2a", 0, 0, 0], ["Ir", "2d", 0.5, 0, 0.5], ["Cl", "4e", 0.0919, 0.2386, 0.6025], ["Cl", "4e", 0.1191, 0.0028, 0.8784], ["Cl", "4e", 0.124, 0.6893, 0.6419], ["Cl", "4e", 0.3504, 0.6934, 0.0053], ["Cl", "4e", 0.3586, 0.2066, 0.3965], ["Cl", "4e", 0.4999, 0.1315, 0.6827]], "relaxed_in": "r²SCAN+rVV10", "starting_structure": "a calculated one from the Materials Project"}, "values": {"filled_shells": {"K 3p": {"electrons_per_atom": 6.0, "centre_eV": -12.74, "lower_mark_eV": -12.9, "upper_mark_eV": -12.6}, "Ir 5d": {"electrons_per_atom": 7.4, "centre_eV": -2.04, "lower_mark_eV": -4.8, "upper_mark_eV": -0.1}, "Cl 3p": {"electrons_per_atom": 5.5, "centre_eV": -2.93, "lower_mark_eV": -4.8, "upper_mark_eV": -1.4}}, "shares_within_0.3_eV_of_the_valence_band_top_percent": {"Ir 5d": 66, "Cl 3p": 31, "the rest": 3}, "shares_within_0.3_eV_of_the_conduction_band_bottom_percent": {"Ir 5d": 53, "Cl 3p": 35, "the rest": 12}, "shares_of_the_highest_filled_state_percent": {"Ir 5d": 65, "Cl 3p": 34, "the rest": 1}, "shares_of_the_lowest_empty_state_percent": {"Ir 5d": 53, "Cl 3p": 32, "the rest": 15}}, "ground_state": {"method": "r²SCAN+rVV10", "program": "our DFT code", "energy_above_hull_meV_per_atom": 0, "magnetic_order": "none"}, "notes_on_the_results": {"notes": ["The highest energy at which K 3p holds most of the states is −12.55 eV, and the next band begins 6.80 eV above that.", "The remaining notes are on the crystal's structure and ground state.", "The ground state's band edges weren't searched for again with spin–orbit coupling, so its gap with that may be too wide."]}, "run_times": {"this_property": ["Our DFT code, r²SCAN+rVV10 single point with density of states (40 atoms, 36 k-points, 200-point k-mesh for the density of states): 2.7 min on 16 vCPUs (AMD EPYC)."]}}